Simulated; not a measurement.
{"formula": "SrHf4S8", "space_group": "R-3m", "property": "band gap", "method": {"name": "HSE06, without phonons or spin–orbit coupling", "program": "dft", "known_error": "In our tests HSE06 closed several narrow gaps, of up to 0.3 eV, and an optical one of 0.75 eV. A zero can also be false where the real crystal has a lower symmetry."}, "notes": ["The calculation keeps the crystal's symmetry, so it could miss a gap that needs orbitals or charges to order, or atoms to pair."], "values": {"band_gap_eV": 0.0}, "structure": {"cell": {"a": 7.23, "c": 21.398}, "sites": [["Sr", "3a", 0, 0, 0], ["Hf", "3b", 0, 0, 0.5], ["Hf", "9d", 0.5, 0, 0.5], ["S", "6c", 0, 0, 0.2347], ["S", "18h", 0.1652, 0.8348, 0.5697]], "relaxed_in": "r²SCAN", "starting_structure": "a guess, made by putting other elements into another crystal's structure, and relaxing or resizing it with learned potentials"}, "ground_state": {"method": "r²SCAN", "program": "dft", "energy_above_hull_meV_per_atom": 0, "band_gap_eV": 0.0, "band_gap_with_spin_orbit_eV": 0.0, "magnetic_order": "none"}, "run_times": {"this_property": ["HSE06 single point with band energies (13 atoms, 4×4×4 k-mesh, bands at 2 k-points): 53 s on 16 vCPUs (AMD EPYC)."]}}